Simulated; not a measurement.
{"material": "amorphous SiO₂/largely crystalline HfO₂ with an oxide layer of 75% Tl and 25% La", "family": "dipole layers between amorphous silica and largely crystalline hafnia", "design": {"dopant": "Tl", "codopant": "La", "share": 25}, "added_cations_1e14_per_cm2": {"La": 1.81, "Tl": 5.44}, "method": "Learned potentials made this structure. NEP89 quenched the two films, and PET-MAD relaxed them, and then, with every mass set to 25 u, melted the middle of the stack at 5000 K, held it at 3200 K for 4.5 ps, cooled it to 1400 K in 9 ps and then to 100 K, and relaxed it. r²SCAN at 500 eV (PAW, Γ point, dipole correction) then relaxed it for up to 12 steps, towards 0.12 eV/Å. Atoms tagged 0 stayed where the potentials put them, and those tagged 2 moved as one body. The undoped stacks' and crystalline oxides' values were calculated beforehand in the DFT code, with the same PAW files. A threshold shift is the vacuum step of a blank, which is the same stack with a layer of HfO₂, less this stack's.", "check_against_measurements": "This method missed its check: for six elements, differences between mean shifts were 0.32 V off, where 0.25 was allowed and predicting no change gives 0.44. That supports a large change's direction, and not its size. The other quantities are unchecked. No measured shift was compared for Tl.", "limits": "There is no silicon channel, gate metal or fixed charge, and the layer was put at the interface by hand. The potentials have no explicit long-range electrostatics. PET-MAD's energies favour large dipoles more than r²SCAN's do, so it probably exaggerates differences between layers. The slab's free faces can set its gap. The melt's height is fixed by an assumed volume for each oxide, which the added thickness mostly repeats.", "note": "This is one small glass. Its step scatters from glass to glass by 0.6 to 1.2 V, depending on the layer, so only the mean of many is a prediction. A state's shares are as the DFT code divides it among the atoms, and another division would give other shares.", "zero_of_the_shifts": "The blank only adds HfO₂ to HfO₂, which should shift nothing, yet its vacuum step lies 0.26 ± 0.05 V from that of the stack with no layer, for an unknown cause. So the zero of these shifts is unsure by about that much, and those from the blank were mostly more negative than the measured ones.", "threshold_shift_of_all_cells_V": {"mean": -1.09, "standard_error": 0.087, "cells": 125, "mean_from_the_stack_with_no_layer": -0.82}, "r2SCAN": {"vacuum_step_hafnia_less_silica_eV": -0.393, "slab_gap_eV": 3.28, "highest_filled_state_shares": {"O": 0.96, "Si": 0.0, "Hf": 0.03, "Tl": 0.01, "La": 0.0}, "lowest_empty_state_shares": {"O": 0.35, "Si": 0.03, "Hf": 0.03, "Tl": 0.6, "La": 0.0}, "threshold_shift_V": -1.1, "largest_force_left_eV_per_angstrom": 0.046, "dopants": {"La": {"effective_coordination_number": 5.68, "oxygen_bond_angstrom": 2.413, "share_of_its_oxygens_on_Si": 0.0, "share_of_its_oxygens_on_Hf": 1.0}, "Tl": {"effective_coordination_number": 2.98, "oxygen_bond_angstrom": 2.592, "share_of_its_oxygens_on_Si": 0.47, "share_of_its_oxygens_on_Hf": 0.94}}, "Si_O_Si_bridges": 43, "oxygens_on_one_Si": 10, "O_O_bonds": 0}, "HSE06_on_that_structure": {"vacuum_step_hafnia_less_silica_eV": -0.443, "slab_gap_eV": 4.081}, "structure_from_the_learned_potentials": {"cell_angstrom": [10.5, 10.5, 29.0], "elements": "O Si Si O O Si Si O O Si O O Si O O O O O Si O O O O O O O O O Si O O Si O O O Si Si O O O Si O O O Si O O Si O O Si Si Si O Si O O O O Si O O Si Si Si O Si Si O O O O Hf Hf O Hf Hf O O O Hf Hf O O O O O O O O O O Hf O O O Hf Hf Hf O O O O O O Hf O Hf O O O O O O O O O Hf Hf Hf O O O Hf O O O Hf O O Hf Hf Hf O O Hf O O Hf O O Hf O Hf O Tl Tl La La O Tl O O O Tl Tl O Tl", "tags": "10001011111010010011000010101010111011110000100001011100011010100010011012111211221212221212222112122111222112121122222121111112121121222211112211111111111111", "positions_angstrom": [[10.237, 0.309, 9.672], [2.773, 7.508, 6.033], [5.548, 6.995, 6.837], [3.584, 1.217, 7.778], [2.688, 1.273, 10.323], [3.217, 6.475, 8.544], [10.488, 4.927, 10.518], [2.691, 2.109, 12.867], [4.589, 10.097, 9.804], [4.865, 9.572, 11.357], [8.245, 2.524, 9.095], [2.497, 7.604, 7.633], [2.513, 0.846, 11.885], [8.548, 8.969, 5.875], [0.393, 4.509, 6.612], [0.818, 3.69, 13.911], [6.854, 7.806, 7.349], [10.115, 5.268, 8.975], [3.976, 1.038, 9.34], [4.999, 8.006, 11.542], [9.142, 8.653, 8.446], [6.147, 5.694, 6.076], [2.276, 0.732, 5.646], [8.913, 0.657, 7.412], [1.495, 4.312, 10.535], [10.33, 0.14, 5.268], [6.479, 10.452, 20.208], [8.212, 4.478, 7.319], [10.441, 10.068, 11.111], [4.796, 1.503, 5.496], [9.36, 3.864, 11.035], [2.027, 4.667, 6.566], [2.826, 6.615, 10.088], [8.956, 10.008, 11.816], [5.096, 2.148, 9.753], [0.05, 9.358, 8.866], [5.352, 3.728, 9.551], [3.645, 10.231, 12.247], [6.27, 10.243, 11.939], [0.986, 6.901, 14.955], [6.69, 4.342, 6.776], [7.545, 0.778, 5.152], [4.416, 7.71, 5.881], [2.776, 3.269, 6.156], [7.616, 0.311, 11.284], [5.593, 3.934, 7.919], [2.401, 5.958, 5.598], [9.656, 5.201, 7.427], [9.346, 6.672, 6.816], [7.745, 1.904, 11.611], [8.824, 0.057, 5.88], [2.796, 5.219, 10.965], [2.152, 2.841, 14.232], [0.507, 8.694, 10.313], [1.202, 10.078, 5.973], [2.55, 5.073, 8.054], [4.798, 6.534, 8.198], [10.434, 6.077, 11.646], [4.172, 4.5, 10.35], [6.364, 1.635, 5.909], [6.724, 4.105, 10.402], [6.475, 1.238, 7.491], [8.034, 3.122, 10.574], [3.366, 1.736, 6.263], [7.773, 1.135, 8.475], [0.888, 9.844, 7.564], [0.479, 6.99, 16.534], [8.456, 7.984, 7.141], [6.737, 3.186, 5.664], [2.67, 5.524, 12.53], [7.456, 0.105, 9.678], [1.851, 8.677, 5.38], [6.253, 7.177, 18.027], [4.6, 2.2, 23.422], [0.73, 8.444, 17.263], [6.304, 2.611, 16.931], [1.105, 5.735, 19.367], [2.849, 1.052, 23.846], [2.307, 7.368, 19.563], [3.289, 3.747, 14.965], [2.847, 10.118, 22.319], [6.352, 10.116, 22.317], [2.948, 9.721, 20.226], [4.6, 3.453, 21.84], [9.394, 6.661, 16.51], [6.352, 8.744, 23.787], [9.85, 8.742, 23.798], [8.111, 8.705, 21.836], [9.038, 2.111, 19.37], [2.848, 6.304, 23.848], [7.333, 0.87, 17.296], [4.6, 0.729, 22.031], [9.847, 4.863, 22.323], [8.099, 5.981, 22.028], [6.351, 1.051, 23.845], [4.719, 4.006, 17.39], [8.352, 7.746, 19.949], [4.599, 7.451, 23.419], [8.028, 0.397, 19.098], [1.092, 8.705, 21.836], [8.102, 3.455, 21.838], [6.246, 2.628, 19.014], [9.961, 4.628, 20.119], [6.616, 6.646, 16.133], [1.099, 0.732, 22.03], [2.846, 4.864, 22.326], [4.598, 5.978, 22.032], [1.058, 9.043, 19.319], [6.372, 4.708, 20.324], [6.351, 3.493, 23.793], [3.387, 2.474, 19.061], [8.102, 0.732, 22.027], [6.305, 7.623, 20.162], [8.05, 3.895, 17.426], [1.098, 3.454, 21.843], [2.845, 8.744, 23.787], [6.349, 6.303, 23.846], [8.102, 2.199, 23.421], [6.349, 4.865, 22.322], [4.63, 4.124, 19.448], [4.601, 8.703, 21.836], [4.808, 8.693, 18.266], [7.86, 6.103, 18.806], [3.065, 2.909, 16.897], [9.699, 9.871, 20.074], [7.845, 8.806, 18.325], [10.296, 7.287, 19.694], [8.101, 7.451, 23.418], [1.381, 0.287, 18.405], [9.845, 3.491, 23.797], [8.064, 3.983, 19.458], [0.38, 5.579, 13.548], [1.096, 7.452, 23.42], [2.742, 4.782, 20.198], [9.846, 6.299, 23.848], [9.85, 10.113, 22.321], [9.849, 1.048, 23.848], [1.097, 5.98, 22.032], [4.233, 7.822, 19.971], [1.241, 5.879, 17.428], [6.773, 3.667, 15.274], [8.002, 5.265, 15.859], [2.849, 3.494, 23.798], [1.099, 2.198, 23.425], [4.543, 1.47, 16.754], [3.969, 7.157, 13.791], [5.346, 3.705, 13.371], [0.964, 2.202, 19.664], [4.567, 0.52, 18.969], [1.262, 3.282, 17.728], [8.454, 9.008, 15.837], [1.895, 1.757, 15.431], [9.042, 5.368, 14.158], [1.028, 0.195, 12.117], [10.033, 2.095, 16.315], [7.068, 7.087, 10.719], [4.707, 6.128, 18.823], [2.492, 9.826, 15.946]]}, "structure_after_r2SCAN": {"cell_angstrom": [10.5, 10.5, 29.0], "elements": "O Si Si O O Si Si O O Si O O Si O O O O O Si O O O O O O O O O Si O O Si O O O Si Si O O O Si O O O Si O O Si O O Si Si Si O Si O O O O Si O O Si Si Si O Si Si O O O O Hf Hf O Hf Hf O O O Hf Hf O O O O O O O O O O Hf O O O Hf Hf Hf O O O O O O Hf O Hf O O O O O O O O O Hf Hf Hf O O O Hf O O O Hf O O Hf Hf Hf O O Hf O O Hf O O Hf O Hf O Tl Tl La La O Tl O O O Tl Tl O Tl", "tags": "10001011111010010011000010101010111011110000100001011100011010100010011012111211221212221212222112122111222112121122222121111112121121222211112211111111111111", "positions_angstrom": [[10.267, 0.31, 9.676], [2.773, 7.508, 6.033], [5.548, 6.995, 6.837], [3.584, 1.217, 7.778], [2.721, 1.124, 10.255], [3.217, 6.475, 8.544], [10.523, 4.895, 10.506], [2.968, 1.993, 12.717], [4.692, 10.042, 9.702], [4.956, 9.464, 11.236], [8.255, 2.518, 9.09], [2.497, 7.604, 7.633], [2.614, 0.713, 11.822], [8.548, 8.969, 5.875], [0.393, 4.509, 6.612], [1.211, 3.559, 13.929], [6.854, 7.806, 7.349], [10.115, 5.268, 8.975], [4.033, 0.98, 9.307], [5.144, 7.9, 11.364], [9.142, 8.653, 8.446], [6.147, 5.694, 6.076], [2.276, 0.732, 5.646], [8.913, 0.657, 7.412], [1.522, 4.247, 10.494], [10.33, 0.14, 5.268], [6.956, 10.256, 20.039], [8.212, 4.478, 7.319], [10.488, 10.06, 11.111], [4.796, 1.503, 5.496], [9.383, 3.845, 11.023], [2.027, 4.667, 6.566], [2.828, 6.581, 10.087], [9.002, 9.994, 11.811], [5.125, 2.107, 9.743], [0.05, 9.358, 8.866], [5.377, 3.69, 9.549], [3.674, 10.012, 12.118], [6.304, 10.175, 11.9], [1.353, 6.812, 14.815], [6.69, 4.342, 6.776], [7.545, 0.778, 5.152], [4.416, 7.71, 5.881], [2.776, 3.269, 6.156], [7.65, 0.28, 11.276], [5.593, 3.934, 7.919], [2.401, 5.958, 5.598], [9.656, 5.201, 7.427], [9.346, 6.672, 6.816], [7.773, 1.87, 11.604], [8.824, 0.057, 5.88], [2.825, 5.158, 10.917], [2.568, 2.71, 14.128], [0.529, 8.686, 10.298], [1.202, 10.078, 5.973], [2.55, 5.073, 8.054], [4.798, 6.534, 8.198], [10.552, 6.025, 11.643], [4.188, 4.456, 10.311], [6.364, 1.635, 5.909], [6.74, 4.07, 10.403], [6.475, 1.238, 7.491], [8.055, 3.098, 10.58], [3.366, 1.736, 6.263], [7.773, 1.135, 8.475], [0.888, 9.844, 7.564], [0.854, 6.895, 16.398], [8.456, 7.984, 7.141], [6.737, 3.186, 5.664], [2.738, 5.45, 12.484], [7.497, 0.092, 9.666], [1.851, 8.677, 5.38], [6.658, 7.011, 17.83], [5.073, 2.007, 23.242], [1.15, 8.324, 17.135], [6.77, 2.388, 16.765], [1.554, 5.554, 19.192], [3.322, 0.859, 23.666], [2.756, 7.181, 19.354], [3.756, 3.588, 14.811], [3.32, 9.924, 22.138], [6.825, 9.923, 22.137], [3.429, 9.515, 20.059], [5.073, 3.26, 21.66], [9.766, 6.618, 16.358], [6.825, 8.55, 23.607], [10.323, 8.549, 23.618], [8.584, 8.512, 21.655], [9.497, 1.909, 19.21], [3.32, 6.111, 23.667], [7.816, 0.649, 17.14], [5.073, 0.535, 21.851], [10.32, 4.669, 22.143], [8.572, 5.788, 21.847], [6.824, 0.858, 23.665], [5.187, 3.816, 17.211], [8.778, 7.491, 19.77], [5.072, 7.258, 23.239], [8.516, 0.18, 18.948], [1.564, 8.512, 21.655], [8.575, 3.262, 21.658], [6.7, 2.44, 18.838], [10.408, 4.439, 19.94], [6.972, 6.439, 15.942], [1.572, 0.539, 21.85], [3.319, 4.671, 22.145], [5.071, 5.785, 21.852], [1.525, 8.868, 19.165], [6.839, 4.526, 20.142], [6.824, 3.3, 23.613], [3.841, 2.308, 18.892], [8.575, 0.538, 21.846], [6.747, 7.39, 19.979], [8.557, 3.62, 17.267], [1.571, 3.26, 21.663], [3.318, 8.551, 23.606], [6.822, 6.11, 23.665], [8.575, 2.005, 23.24], [6.822, 4.672, 22.142], [5.093, 3.963, 19.268], [5.074, 8.51, 21.655], [5.25, 8.526, 18.107], [8.282, 5.884, 18.531], [3.532, 2.706, 16.767], [10.206, 9.73, 19.9], [8.312, 8.604, 18.179], [10.74, 7.094, 19.54], [8.574, 7.258, 23.238], [1.936, 0.11, 18.236], [10.318, 3.297, 23.616], [8.524, 3.757, 19.298], [0.73, 5.44, 13.486], [1.569, 7.258, 23.239], [3.208, 4.61, 20.017], [10.319, 6.106, 23.667], [10.323, 9.92, 22.14], [10.322, 0.854, 23.668], [1.57, 5.786, 21.851], [4.672, 7.639, 19.803], [1.593, 5.742, 17.251], [7.19, 3.516, 15.155], [8.449, 5.115, 15.852], [3.322, 3.3, 23.618], [1.572, 2.005, 23.245], [5.011, 1.26, 16.612], [4.072, 7.241, 13.681], [5.736, 4.462, 13.641], [1.414, 2.027, 19.49], [5.032, 0.35, 18.847], [1.723, 3.151, 17.572], [8.794, 8.956, 15.67], [2.385, 1.591, 15.303], [9.42, 5.12, 14.145], [1.093, 0.167, 12.112], [10.483, 1.931, 16.101], [7.288, 6.942, 10.96], [5.139, 5.95, 18.627], [2.994, 9.685, 15.924]]}, "run_times": ["melt and quench of 2 cells with the learned potential PET-MAD, 64 runs (158 atoms): 2,806 to 4,915 s each on 4 vCPUs (AMD EPYC, Intel Xeon).", "r²SCAN relaxation, 125 runs (158 atoms): 82 to 870 s each on 16 vCPUs (AMD EPYC, Intel Xeon).", "HSE06 single point, 4 runs (158 atoms): 416 to 994 s each on 16 vCPUs (AMD EPYC, Intel Xeon)."]}